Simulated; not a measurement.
{"formula": "In2GaF8", "space_group": "C2/m", "property": "electric field gradients and quadrupole couplings", "method": {"name": "r²SCAN", "program": "dft", "known_error": "In our tests on 74 crystals, 83 quadrupole couplings of various elements lay typically 10% from the measured ones, and within 25% four times in five, though small ones can be far off."}, "notes": ["The gradients are for atoms at rest. Vzz is the tensor's principal value of largest size. A coupling is the size of eQVzz/h, for the isotope's tabulated quadrupole moment Q (Stone, IAEA, INDC(NDS)-0833, 2021). A site's number counts its element's sites in the structure's order.", "Spin–orbit coupling is left out, which can move the gradients at and beside In. In our tests it moved some heavy elements' by next to nothing, and Bi's in Bi₂Se₃ by over half."], "caution": "Some of these results are doubtful; see the notes after them.", "structure": {"cell": {"a": 9.177, "b": 6.98, "c": 4.508, "beta": 108.31}, "sites": [["In", "4i", 0.3348, 0, 0.6362], ["Ga", "2a", 0, 0, 0], ["F", "4i", 0.1273, 0, 0.7552], ["F", "4i", 0.4124, 0, 0.2021], ["F", "8j", 0.1371, 0.1885, 0.2594]], "relaxed_in": "r²SCAN", "starting_structure": "a calculated one from the Alexandria database"}, "values": {"sites": {"In": {"Vzz_1e21_V_per_m2": -6.45, "asymmetry": 0.58, "isotope": "115In", "quadrupole_coupling_size_MHz": 120, "highest_NQR_line_MHz": 19.5}, "Ga": {"Vzz_1e21_V_per_m2": -5.79, "asymmetry": 0.17, "Vzz_axis": "towards a neighbouring F", "isotope": "69Ga", "quadrupole_coupling_size_MHz": 23.9, "highest_NQR_line_MHz": 12.0}, "F1": {"Vzz_1e21_V_per_m2": 15.6, "asymmetry": 0.05}, "F2": {"Vzz_1e21_V_per_m2": -8.54, "asymmetry": 0.52}, "F3": {"Vzz_1e21_V_per_m2": 9.87, "asymmetry": 0.97}}}, "ground_state": {"method": "r²SCAN", "program": "dft", "energy_above_hull_meV_per_atom": 96, "magnetic_order": "none"}, "notes_on_the_results": {"notes": ["By Löwdin's projections, Ga's p orbital along the axis of Vzz holds 0.37 electrons, and the two across it 0.36 each on average. These counts move charge from anions to cations, so they compare only between sites with like neighbours, and to about 0.03 electron. In our tests an imbalance of under 0.2 electron followed the gradient poorly.", "At In, F1, F2 and F3, a coarser mesh of k-points may change the gradient by up to a quarter, or by 0.04 × 10²¹ V/m² where it is small.", "Where the asymmetry is near 1, Vzz's sign and axis say little.", "The remaining notes are on the crystal's structure and ground state.", "The ground state's Fermi level lies about 2.1 eV above a gap of about 3.5 eV, with 1 electron between them for every 11 atoms.", "In our runs, under 1% of the halogen-rich crystals that began from a measured structure were metals without moments. So the real crystal may distort, split its valences or take moments, and have a gap, though HSE06 seldom opened one in such a metal's own structure."]}, "run_times": {"this_property": ["r²SCAN single point with electric field gradients, 2 runs (11 atoms): 14 s (704 k-points) and 32 s (1,400 k-points) on 16 vCPUs (Intel Xeon).", "r²SCAN single point (11 atoms, 704 k-points): 18 s on 16 vCPUs (Intel Xeon).", "Together these used 17 vCPU-minutes."]}}